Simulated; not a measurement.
{"formula": "Y6MgSi2S14", "space_group": "P3", "property": "band gap", "method": {"name": "HSE06, without phonons or spin–orbit coupling, but for the values that name the coupling", "program": "dft", "known_error": "In our tests on 150 semiconductors to which it gave 1 to 4 eV, HSE06 missed the measured gap by 0.3 eV on average, and was up to about 1 eV too narrow in ionic ones."}, "values": {"band_gap_eV": 3.09, "gap_type": "indirect", "valence_top_at": "Γ", "conduction_bottom_at": "K", "least_direct_gap_eV": 3.18, "least_direct_gap_at": "K", "band_gap_with_spin_orbit_eV": 3.06}, "measured": ["Measured on MgY6Si2S14 (hexagonal, P63): band gap 2.26 eV."], "structure": {"cell": {"a": 9.882, "c": 5.663}, "sites": [["Y", "3d", 0.1291, 0.3574, 0], ["Y", "3d", 0.3589, 0.2297, 0.5063], ["Mg", "1a", 0, 0, 0.282], ["Si", "1b", "1/3", "2/3", 0.4109], ["Si", "1c", "2/3", "1/3", 0.9195], ["S", "1b", "1/3", "2/3", 0.7812], ["S", "1c", "2/3", "1/3", 0.2891], ["S", "3d", 0.0905, 0.2504, 0.5258], ["S", "3d", 0.107, 0.5846, 0.2632], ["S", "3d", 0.2502, 0.1575, 0.0425], ["S", "3d", 0.5222, 0.1073, 0.77]], "relaxed_in": "r²SCAN", "starting_structure": "a calculated one from the Materials Project"}, "ground_state": {"method": "r²SCAN", "program": "dft", "energy_above_hull_meV_per_atom": 0, "band_gap_eV": 2.53, "magnetic_order": "none"}, "notes_on_the_results": {"notes": ["The gap with spin–orbit coupling is HSE06's, less the 0.03 eV that the coupling takes from the gap in r²SCAN on this structure."]}, "run_times": {"this_property": ["HSE06 single point with band energies (23 atoms, 24 k-points, bands at 3 k-points): 95 s on 16 vCPUs (Intel Xeon Platinum 8124M).", "r²SCAN+SOC single point with band energies (23 atoms, 24 k-points, with a search for the band edges over many further k-points): 74 s on 16 vCPUs (AMD EPYC).", "Together these used 45 vCPU-minutes.", "Of these, the runs added for a study of the band edges with spin–orbit coupling (methods run: r²SCAN+SOC) used 20 vCPU-minutes.", "A calculation may also rest on runs that weren't added for it."]}}